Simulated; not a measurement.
{"formula": "Ti3CSbN", "space_group": "P-3m1", "property": "Mössbauer parameters", "of": {"nucleus": "121Sb"}, "method": {"name": "r²SCAN", "program": "dft", "known_error": "In our tests its isomer shifts missed 16 measured ones by 0.5 mm/s on average, and its quadrupole couplings missed 83 measured ones of various elements, three of them Sb's, by 10% in the median."}, "notes": ["The parameters are for atoms at rest. Velocities are for the γ ray of 37.13 keV. The coupling is eQVzz, for the ground level's tabulated quadrupole moment Q of −543 mb (Stone, IAEA, INDC(NDS)-0833, 2021).", "The isomer shift is against InSb, from the density at the nucleus by a straight line that is fitted to the measured shifts of 16 sites. In our tests that line put InSb itself at +0.47 mm/s, and not at zero. How well it ranks similar crystals hasn't been tested.", "Spin–orbit coupling is left out, which can move the gradients at and beside Sb. In our tests it moved some heavy elements' by next to nothing, and Bi's in Bi₂Se₃ by over half."], "structure": {"cell": {"a": 3.168, "c": 17.949}, "sites": [["Ti", "1a", 0, 0, 0], ["Ti", "1b", 0, 0, 0.5], ["Ti", "2d", "1/3", "2/3", 0.1227], ["Ti", "2d", "1/3", "2/3", 0.3714], ["C", "2d", "1/3", "2/3", 0.571], ["Sb", "2c", 0, 0, 0.2461], ["N", "2d", "1/3", "2/3", 0.9324]], "relaxed_in": "r²SCAN", "starting_structure": "a calculated one from the Open Quantum Materials Database"}, "values": {"sites": {"Sb": {"isomer_shift_mm_per_s": -0.02, "quadrupole_coupling_mm_per_s": 10.57, "Vzz_1e21_V_per_m2": -24.1, "asymmetry": 0, "Vzz_axis": "along c"}}}, "ground_state": {"method": "r²SCAN", "program": "dft", "energy_above_hull_meV_per_atom": 93, "magnetic_order": "none"}, "notes_on_the_results": {"notes": ["By Löwdin's projections, Sb's valence shell holds 1.63 s and 3.61 p electrons, of which the p orbital along the axis of Vzz holds 1.39 electrons, and the two across it 1.11 each on average. These counts move charge from anions to cations, so they compare only between sites with like neighbours, and to about 0.03 electron. In our tests such counts followed large changes of a gradient, but not always those of about 10%. In a few test crystals an s electron was worth about −19 mm/s of shift, and a p electron +1."]}, "run_times": {"this_property": ["r²SCAN single point with electric field gradients (12 atoms, 1,600 k-points): 13 s on 16 vCPUs (AMD EPYC).", "r²SCAN single point with electric field gradients (12 atoms, 729 k-points): 22 s on 4 vCPUs (AMD EPYC).", "r²SCAN single point (12 atoms, 729 k-points): 26 s on 4 vCPUs (AMD EPYC).", "Together these used 6.7 vCPU-minutes."]}}